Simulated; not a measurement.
{"material": "amorphous Ge₂₁Se₇₉", "nominal_atomic_percent": {"Ge": 21.0, "Se": 79.0}, "how_its_cells_were_made": "A learned potential (a NEP) cooled 6 melts of about 100 atoms (starting temperature 1200 K) at 0.7 K/ps, under 0.3 GPa, and another, PET-MAD, annealed them. VASP, in r²SCAN+rVV10 without spin, then relaxed each glass's atoms and volume at 0 K. The melts were cooled under a load, which was chosen to bring six trial glasses near their measured densities. So fast a quench leaves more disorder than a real glass has, and the composition may really crystallise or unmix.", "cell": "Number 4 of 6. One cell's values scatter about the glass's.", "atoms_in_the_cell": {"Ge": 21, "Se": 79}, "structure": {"method": "A learned potential's quench, last relaxed in r²SCAN+rVV10 by our DFT code.", "cubic_cell_side_angstrom": 14.59, "positions_angstrom": {"Ge": [[12.0, 0.81, 14.45], [2.78, 13.74, 6.42], [6.11, 12.5, 5.53], [7.56, 9.16, 6.26], [6.8, 4.39, 3.22], [5.08, 7.5, 4.12], [2.59, 7.08, 12.66], [5.03, 12.76, 13.65], [3.1, 10.47, 14.14], [0.73, 1.53, 4.63], [7.35, 1.11, 4.66], [11.35, 1.31, 11.07], [8.88, 8.29, 9.4], [13.05, 11.41, 9.25], [9.58, 3.28, 3.03], [1.02, 6.19, 6.44], [0.88, 8.35, 9.53], [10.17, 3.05, 8.99], [4.72, 0.63, 9.48], [3.69, 1.62, 0.29], [13.78, 13.85, 6.94]], "Se": [[11.26, 12.31, 3.89], [0.41, 3.78, 3.89], [13.0, 11.31, 2.82], [9.79, 9.92, 6.23], [13.16, 0.98, 5.46], [9.03, 5.66, 13.53], [8.95, 7.75, 14.53], [9.54, 9.22, 12.78], [2.71, 0.59, 10.72], [0.35, 8.17, 5.29], [6.95, 0.21, 10.2], [7.42, 12.22, 3.57], [2.21, 9.58, 5.06], [12.78, 10.52, 12.64], [6.02, 10.73, 7.13], [8.86, 5.41, 3.84], [10.68, 0.7, 8.84], [6.97, 14.43, 6.62], [2.47, 1.5, 6.24], [9.67, 1.67, 4.79], [14.47, 12.04, 13.56], [4.55, 11.61, 1.07], [0.84, 12.47, 6.0], [2.85, 9.32, 8.6], [10.13, 2.21, 14.08], [6.93, 12.47, 10.59], [11.62, 3.8, 1.89], [13.21, 0.56, 12.37], [7.22, 8.55, 4.01], [12.34, 7.53, 2.58], [10.25, 4.39, 7.03], [0.78, 6.08, 8.81], [13.37, 9.11, 8.74], [14.44, 0.02, 9.08], [1.63, 5.25, 13.95], [10.02, 13.41, 2.04], [13.93, 4.61, 5.82], [6.83, 5.75, 12.54], [11.74, 3.61, 10.66], [14.53, 6.94, 2.1], [7.66, 9.04, 11.33], [1.26, 0.21, 2.68], [9.71, 10.35, 8.53], [9.38, 0.88, 12.3], [4.61, 3.82, 0.04], [3.94, 12.73, 4.63], [7.23, 12.23, 12.9], [4.05, 8.31, 14.11], [1.52, 1.58, 13.95], [13.0, 1.92, 1.74], [12.01, 9.6, 1.5], [12.0, 12.34, 7.3], [5.82, 2.94, 4.84], [0.78, 8.43, 11.89], [7.67, 2.89, 1.6], [0.53, 12.46, 9.74], [6.02, 3.6, 12.66], [11.57, 11.75, 11.12], [5.13, 5.85, 2.41], [7.47, 7.31, 7.76], [2.22, 2.55, 11.94], [3.32, 8.83, 3.16], [5.41, 0.5, 13.71], [8.05, 3.63, 9.93], [10.49, 6.7, 10.12], [11.44, 6.18, 8.05], [3.57, 0.69, 2.49], [6.87, 14.37, 2.73], [2.98, 5.17, 5.54], [14.11, 6.09, 14.45], [4.03, 6.47, 10.82], [6.86, 3.41, 7.86], [4.72, 2.85, 8.6], [3.32, 11.9, 12.25], [4.62, 6.67, 6.3], [4.3, 8.77, 10.38], [0.84, 10.46, 0.38], [11.37, 13.14, 0.23], [3.92, 13.18, 8.43]]}}, "density": {"method": "The volume that VASP's r²SCAN+rVV10 gave after the learned potential's quench.", "known_error": "It was about 4% under the measured density in 32 chalcogenide glasses and films.", "g_per_cm3": 4.15}, "thermal_conductivity": {"method": "Calculated by the harmonic theory of Allen and Feldman, in r²SCAN+rVV10 without spin, by our plane-wave PAW DFT code. That relaxed the cell's atoms again at its volume, to 0.003 eV/Å, and found its force constants by perturbation theory, at 300 eV and Γ. They were interpolated to 4×4×4 wavevectors, with the long-ranged forces of the Born charges. A mode's diffusivity sums its couplings to the others by the heat flux, and we gave that sum's delta function a Gaussian's standard deviation of 0.38 meV, which is four spacings of the lower half of the modes. The modes have Bose–Einstein statistics, and the structure is frozen at every temperature. Anharmonicity, the long free paths of sound waves, any electrons' heat and a film's interfaces are left out.", "known_error": "It usually reads low, and it failed its check on changes. For about 35 chalcogenide glasses and films at room temperature, it gave a median of about 0.75 of the measured value, and 0.6 to 1.15 for eight in ten. Most bulk selenides read about 0.7, as did Ge₂Sb₂Te₅, the best-measured film, while one laboratory's films and two Te-rich glasses mostly read high. It followed the changes among bulk Ge–Ga–Se glasses, but among like tellurides it did worse than assuming none. Other temperatures are unchecked, and many such glasses soften or crystallise below 600 K.", "at_300_k_w_per_m_k": 0.125, "along_x_y_and_z_at_300_k_w_per_m_k": [0.11, 0.139, 0.124], "by_temperature_w_per_m_k": {"100 K": 0.112, "150 K": 0.119, "200 K": 0.122, "250 K": 0.124, "300 K": 0.125, "400 K": 0.126, "500 K": 0.126, "600 K": 0.126}}, "dielectric_response": {"method": "Perturbation theory in r²SCAN+rVV10 by our DFT code, on one shifted k-point, with the ions' part from the harmonic modes at Γ. One soft mode can dominate that part in a cell.", "known_error": "These weren't checked against measurements, and defect levels in a quenched cell's gap can inflate them. In 99 chalcogenide cells the electronic constant was a median 6% above that of a method in VASP, and the static one 9%.", "electronic_dielectric_constant": 6.22, "static_dielectric_constant": 7.63, "mean_born_charges_e": {"Ge": 2.33, "Se": -0.62}}, "run_times": ["r²SCAN+rVV10 relaxation, perturbation theory with a field and Allen–Feldman sums in our DFT code (100 atoms): 988 s on 16 vCPUs (AMD EPYC)."]}